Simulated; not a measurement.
{"formula": "ScVO2(SeO3)2", "space_group": "P2_1/c", "property": "spin–orbit splittings at the band edges", "method": {"name": "r²SCAN with spin–orbit coupling", "program": "dft", "known_error": "In our tests on 11 semiconductors with no atom heavier than tellurium, r²SCAN's split-off energies were typically 5% under the measured ones (in Carrier and Wei, arXiv:cond-mat/0403409), while its gaps are usually too narrow, and its spin splittings have had only one test against measurement (Sakano et al., arXiv:1205.3005)."}, "notes": ["The bands, and so the gap, were made self-consistent with spin–orbit coupling, with no atom moved.", "The crystal has an inversion, which with time reversal keeps every level twofold, so no band's spins are split.", "Coordinates of k are in the reciprocal axes of the conventional cell.", "The remaining notes are on the crystal's structure and ground state.", "In our tests on thirteen oxides of pentavalent V, the gap in r²SCAN was from 13% narrower than the measured one to 30% wider, and more often wider."], "values": {"r²SCAN_gap_without_the_coupling_eV": 3.03, "r²SCAN_gap_with_the_coupling_eV": 3.03, "valence_top_at": "near k = (0.17, 0, 0.08)", "conduction_bottom_at": "zone-boundary point k = (0.5, 0, 0)", "valence_spin_splitting_meV": 0, "valence_spin_splitting_coefficient_α_eV_Å": 0, "conduction_spin_splitting_meV": 0, "conduction_spin_splitting_coefficient_α_eV_Å": 0}, "structure": {"cell": {"a": 9.005, "b": 5.138, "c": 15.037, "beta": 110.46}, "sites": [["Sc", "4e", 0.1927, 0.1954, 0.1105], ["V", "4e", 0.3715, 0.6472, 0.0162], ["Se", "4e", 0.06, 0.1942, 0.3697], ["Se", "4e", 0.3939, 0.7092, 0.8045], ["O", "4e", 0.0023, 0.5219, 0.5997], ["O", "4e", 0.1072, 0.5123, 0.1645], ["O", "4e", 0.1593, 0.0801, 0.4841], ["O", "4e", 0.2959, 0.7268, 0.8839], ["O", "4e", 0.3001, 0.6107, 0.5609], ["O", "4e", 0.3193, 0.0662, 0.2475], ["O", "4e", 0.4167, 0.0972, 0.6266], ["O", "4e", 0.4403, 0.2122, 0.4597]], "relaxed_in": "r²SCAN", "starting_structure": "a measured one from the Crystallography Open Database"}, "ground_state": {"method": "r²SCAN", "program": "dft", "energy_above_hull_meV_per_atom": 0, "magnetic_order": "none"}, "notes_on_the_results": {"notes": ["Without the coupling, neither edge is a threefold level that lies clear of the other bands, so no split-off energy is given.", "The remaining notes are on the crystal's structure and ground state.", "Another structure of this formula, a measured one (COD 4336279) in space group P2_1/c too but with its atoms arranged differently, lies 7 meV per atom above the crystal."]}, "run_times": {"this_property": ["r²SCAN+SOC single point with band energies (48 atoms, 18 k-points, with a search for the band edges over many further k-points): 57 s on 16 vCPUs (AMD EPYC)."]}}